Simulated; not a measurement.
{"material": "amorphous C₅₃B₄₇ at 2.710 g/cm³", "nominal_atomic_percent": {"B": 47.0, "C": 53.0}, "how_its_cells_were_made": "Learned potentials (NEPs) cooled 6 melts of about 100 atoms (starting temperature 3700 to 3900 K) at 8.1 to 34 K/ps, at the stated density. Of several coolings of each, the amorphous one of lowest energy was annealed by the learned potential PET-MAD. The amorphous ones were 6 from NEP89. VASP, in r²SCAN+rVV10 without spin, then relaxed each glass's atoms at 0 K. Springs hindered gas molecules from forming while it was hot. The density is an input. So fast a quench leaves far more dangling bonds than a real film has, and the composition may really crystallise or unmix.", "cell": "Number 5 of 6. One cell's values scatter about the glass's.", "atoms_in_the_cell": {"B": 46, "C": 52}, "structure": {"method": "A learned potential's quench, last relaxed in r²SCAN+rVV10 by our DFT code.", "cubic_cell_side_angstrom": 8.825, "positions_angstrom": {"B": [[5.47, 7.49, 8.54], [1.78, 6.78, 4.89], [7.96, 3.86, 2.46], [1.09, 8.18, 2.82], [8.6, 4.56, 7.23], [2.49, 1.02, 2.36], [1.29, 0.38, 6.97], [7.87, 2.53, 5.32], [1.88, 5.0, 2.19], [6.42, 0.35, 7.31], [4.08, 2.69, 3.5], [7.35, 1.84, 1.12], [4.65, 7.52, 5.9], [0.47, 0.26, 4.84], [7.81, 2.03, 7.47], [1.11, 7.24, 1.17], [0.18, 2.11, 3.43], [2.82, 1.93, 8.81], [2.82, 8.41, 8.31], [8.47, 6.42, 4.18], [2.96, 1.68, 6.43], [7.22, 6.42, 8.25], [4.28, 3.35, 5.69], [6.83, 0.92, 4.88], [0.84, 6.77, 7.46], [6.41, 7.19, 4.05], [1.08, 4.96, 0.29], [7.48, 8.16, 1.36], [1.63, 4.47, 6.17], [6.95, 4.08, 0.12], [6.01, 0.82, 2.72], [4.48, 3.2, 0.44], [6.29, 4.42, 6.53], [4.08, 4.25, 2.67], [1.02, 2.73, 1.37], [8.16, 5.6, 2.29], [6.06, 3.72, 2.75], [3.52, 6.37, 0.89], [3.44, 5.22, 4.97], [1.36, 2.76, 5.51], [7.05, 7.09, 6.43], [4.83, 1.27, 8.33], [4.71, 8.33, 4.19], [3.06, 4.26, 7.58], [0.66, 0.65, 0.59], [3.43, 8.51, 5.18]], "C": [[6.99, 2.6, 8.64], [5.55, 3.01, 6.65], [0.14, 8.41, 1.62], [1.51, 1.16, 5.68], [1.9, 3.89, 0.97], [5.78, 7.84, 6.85], [5.56, 0.22, 0.23], [1.94, 5.26, 4.77], [3.96, 5.57, 7.41], [7.15, 4.98, 7.71], [3.92, 6.19, 6.06], [3.42, 5.51, 2.17], [6.89, 4.56, 1.59], [1.94, 7.79, 7.16], [2.86, 1.04, 4.94], [5.65, 6.14, 3.17], [4.39, 4.2, 4.33], [4.37, 6.33, 8.48], [4.24, 6.54, 2.85], [8.67, 4.72, 3.69], [6.54, 0.53, 1.3], [0.59, 5.87, 1.44], [2.66, 8.31, 2.31], [6.71, 4.93, 5.12], [4.78, 3.11, 1.96], [0.1, 0.92, 7.87], [7.25, 6.36, 5.09], [5.49, 2.75, 8.19], [6.6, 5.99, 1.94], [1.35, 4.43, 3.63], [2.75, 1.91, 3.65], [3.79, 7.8, 3.09], [8.45, 2.5, 2.04], [6.16, 8.71, 3.99], [6.62, 1.88, 6.24], [8.23, 1.29, 4.47], [7.93, 8.73, 7.64], [2.8, 7.39, 5.99], [8.23, 7.38, 7.51], [5.46, 2.22, 2.98], [5.74, 4.76, 3.93], [0.08, 3.64, 6.05], [6.76, 6.91, 0.78], [3.01, 3.46, 0.08], [2.86, 3.28, 6.31], [1.84, 1.48, 1.04], [1.49, 2.88, 3.93], [0.67, 7.63, 4.23], [3.42, 0.94, 7.78], [2.61, 7.67, 0.87], [1.13, 5.25, 7.58], [7.91, 4.03, 4.87]]}}, "density": {"method": "It's an input.", "g_per_cm3": 2.71}, "pressure": {"method": "The static pressure at that density, in r²SCAN+rVV10 by our DFT code.", "known_error": "It was within 1.5 GPa of VASP's in 19 films. It depends on the quench, and isn't a prediction of a deposited film's stress.", "caution": "Some of these results are doubtful; see the notes after them.", "gpa": 13.6, "notes_on_the_results": {"caution": ["At this density the quenched network is strongly compressed, so the values below aren't those of a film that is free of stress."]}}, "thermal_conductivity": {"method": "Calculated by the harmonic theory of Allen and Feldman, in r²SCAN+rVV10 without spin, by our plane-wave PAW DFT code. That relaxed the cell's atoms again at its volume, to 0.003 eV/Å, and found its force constants by perturbation theory, at 500 eV and the k-point (¼, ¼, ¼). They were interpolated to 4×4×4 wavevectors, with the long-ranged forces of the Born charges. A mode's diffusivity sums its couplings to the others by the heat flux, and we gave that sum's delta function a Gaussian's standard deviation of 2.5 meV, which is four spacings of the lower half of the modes. The modes have Bose–Einstein statistics, and the structure is frozen at every temperature. Anharmonicity, the long free paths of sound waves, any electrons' heat and a film's interfaces are left out.", "known_error": "It failed its check, and can read far too low. For 17 films of silicon nitride, silicon and carbon at room temperature, it gave a median 0.7 of the measured value, and 0.4 to 1.0 for eight in ten. It told them apart no better than one constant does. Hydrogenated silicon came out at a third of the measured value, and a bulk diamond-like carbon at under a tenth. Three carbon films read 0.8 to 1.5 at room temperature, and 0.4 to 0.9 at 100 K.", "cautions": ["Some of these results are doubtful; see the notes after them."], "at_300_k_w_per_m_k": 1.99, "along_x_y_and_z_at_300_k_w_per_m_k": [1.87, 2.21, 1.89], "by_temperature_w_per_m_k": {"100 K": 0.488, "150 K": 0.915, "200 K": 1.33, "250 K": 1.69, "300 K": 1.99, "400 K": 2.42, "500 K": 2.7, "600 K": 2.88}, "notes_on_the_results": {"cautions": ["In this cell, halving or doubling the Gaussian changes the value at 100 K by 29%."]}}, "dielectric_response": {"method": "Perturbation theory in r²SCAN+rVV10 by our DFT code, on a shifted 2×2×2 mesh, with the ions' part from the harmonic modes at Γ. One soft mode can dominate that part in a cell.", "known_error": "These weren't checked against measurements, and defect levels in a quenched cell's gap can inflate them. In 16 cells the electronic constant was a median 7% above that of a method in VASP, and the static one 11%.", "electronic_dielectric_constant": 10.5, "static_dielectric_constant": 15.8, "mean_born_charges_e": {"B": 1.52, "C": -1.35}}, "run_times": ["r²SCAN+rVV10 relaxation, perturbation theory with a field and Allen–Feldman sums in our DFT code (98 atoms): 332 s on 16 vCPUs (AMD EPYC)."]}